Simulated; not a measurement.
{"formula": "CaHf5N6", "space_group": "C2/m", "property": "electric field gradients and quadrupole couplings", "method": {"name": "r²SCAN", "program": "dft", "known_error": "In our tests on 74 crystals, 83 quadrupole couplings of various elements lay typically 10% from the measured ones, and within 25% four times in five, though small ones can be far off."}, "notes": ["The gradients are for atoms at rest. Vzz is the tensor's principal value of largest size. A coupling is the size of eQVzz/h, for the isotope's tabulated quadrupole moment Q (Stone, IAEA, INDC(NDS)-0833, 2021). A site's number counts its element's sites in the structure's order.", "Spin–orbit coupling is left out, which can move the gradients at and beside Hf. In our tests it moved some heavy elements' by next to nothing, and Bi's in Bi₂Se₃ by over half."], "caution": "Some of these results are doubtful; see the notes after them.", "values": {"sites": {"Ca": {"Vzz_1e21_V_per_m2": -0.35, "asymmetry": 0.41, "isotope": "43Ca", "quadrupole_coupling_size_MHz": 0.347, "highest_NQR_line_MHz": 0.073}, "Hf1": {"Vzz_1e21_V_per_m2": -14.7, "asymmetry": 0.18, "isotope": "177Hf", "quadrupole_coupling_size_MHz": 1194, "highest_NQR_line_MHz": 255}, "Hf2": {"Vzz_1e21_V_per_m2": 2.1, "asymmetry": 0.82, "isotope": "177Hf", "quadrupole_coupling_size_MHz": 171, "highest_NQR_line_MHz": 34.0}, "Hf3": {"Vzz_1e21_V_per_m2": 7.9, "asymmetry": 0.15, "isotope": "177Hf", "quadrupole_coupling_size_MHz": 644, "highest_NQR_line_MHz": 138}, "N1": {"Vzz_1e21_V_per_m2": -0.9, "asymmetry": 0.13, "Vzz_axis": "along its bonds to Ca and Hf", "isotope": "14N", "quadrupole_coupling_size_MHz": 0.444, "highest_NQR_line_MHz": 0.348}, "N2": {"Vzz_1e21_V_per_m2": -1.11, "asymmetry": 0.16, "Vzz_axis": "along its bonds to Ca and Hf", "isotope": "14N", "quadrupole_coupling_size_MHz": 0.548, "highest_NQR_line_MHz": 0.433}}}, "structure": {"cell": {"a": 5.588, "b": 9.673, "c": 5.596, "beta": 109.45}, "sites": [["Ca", "2a", 0, 0, 0], ["Hf", "2d", 0, 0.5, 0.5], ["Hf", "4g", 0, 0.3345, 0], ["Hf", "4h", 0, 0.1632, 0.5], ["N", "4i", 0.2593, 0, 0.7465], ["N", "8j", 0.2413, 0.3282, 0.7403]], "relaxed_in": "r²SCAN", "starting_structure": "a calculated one from the Alexandria database"}, "ground_state": {"method": "r²SCAN", "program": "dft", "energy_above_hull_meV_per_atom": 28, "magnetic_order": "none"}, "notes_on_the_results": {"notes": ["At N1, a coarser mesh of k-points changes the gradient by 6%.", "By Löwdin's projections, N1's p orbital along the axis of Vzz holds 1.43 electrons, and the two across it 1.41 each on average; N2's p orbital along the axis of Vzz holds 1.44 electrons, and the two across it 1.41 each on average. These counts move charge from anions to cations, so they compare only between sites with like neighbours, and to about 0.03 electron. In our tests an imbalance of under 0.2 electron followed the gradient poorly.", "At Ca, Hf1, Hf2 and Hf3, a coarser mesh of k-points may change the gradient by up to a quarter, or by 0.04 × 10²¹ V/m² where it is small.", "Where the asymmetry is near 1, Vzz's sign and axis say little."]}, "run_times": {"this_property": ["r²SCAN single point with electric field gradients, 2 runs (12 atoms): 12 s (600 k-points) and 30 s (1,584 k-points) on 16 vCPUs (AMD EPYC).", "r²SCAN single point (12 atoms, 600 k-points): 17 s on 16 vCPUs (AMD EPYC).", "Together these used 16 vCPU-minutes."]}}